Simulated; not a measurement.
{"material": "amorphous Al₆₈Y₃₂ oxide", "nominal_atomic_percent": {"Al": 27.2, "O": 60.0, "Y": 12.8}, "how_its_cells_were_made": "The learned potential PET-MAD-S 1.6 cooled 6 melts of about 100 atoms (starting temperature 3500 to 3900 K) at 76 to 85 K/ps, with its pressure corrected to DFT's, to 45% of their starting temperature, and then to 300 K in a few ps. VASP, in r²SCAN+rVV10 without spin, then relaxed each glass's atoms and volume at 0 K. Springs kept the hot anions from pairing. So fast a quench leaves more disorder than a real glass has, and the composition may really crystallise or unmix.", "cell": "Number 2 of 6. One cell's values scatter about the glass's.", "atoms_in_the_cell": {"Al": 27, "O": 60, "Y": 13}, "structure": {"method": "A learned potential's quench, last relaxed in r²SCAN+rVV10 by our DFT code.", "cubic_cell_side_angstrom": 10.612, "positions_angstrom": {"Al": [[3.43, 4.33, 7.25], [5.84, 0.92, 4.74], [4.63, 8.97, 2.13], [4.07, 8.64, 5.35], [9.89, 6.21, 1.84], [4.93, 5.66, 4.35], [5.87, 6.82, 1.43], [6.0, 3.58, 6.45], [1.0, 4.84, 8.06], [3.49, 1.73, 5.72], [8.93, 5.67, 6.9], [3.47, 7.2, 7.19], [7.41, 9.95, 2.09], [3.17, 6.99, 10.32], [3.9, 3.18, 2.99], [10.18, 2.23, 7.85], [1.46, 4.5, 0.29], [8.58, 2.65, 5.42], [1.33, 9.5, 0.38], [1.4, 2.16, 1.52], [7.44, 2.21, 8.58], [6.56, 2.13, 2.57], [10.36, 8.97, 3.0], [4.07, 0.1, 10.48], [9.29, 3.21, 2.52], [2.48, 1.72, 9.03], [6.96, 9.84, 9.65]], "O": [[1.03, 0.48, 1.59], [2.38, 5.76, 7.3], [0.28, 4.79, 9.66], [1.82, 1.3, 5.11], [10.37, 8.99, 7.36], [8.55, 7.2, 5.98], [3.76, 4.91, 3.3], [9.15, 6.62, 0.34], [2.46, 8.49, 6.41], [9.47, 1.27, 6.5], [7.1, 2.34, 4.34], [5.01, 8.37, 6.94], [10.28, 9.61, 10.36], [4.15, 7.49, 1.18], [6.16, 4.83, 5.23], [4.15, 10.44, 5.3], [5.23, 9.63, 9.69], [4.37, 1.86, 4.02], [1.19, 5.85, 4.5], [4.06, 6.76, 5.38], [3.07, 0.98, 7.4], [4.07, 6.99, 8.85], [8.03, 2.35, 1.67], [0.29, 3.59, 7.01], [3.91, 10.43, 1.59], [4.3, 1.6, 9.61], [0.87, 5.49, 1.68], [2.43, 10.5, 9.96], [9.65, 7.34, 3.19], [3.71, 8.59, 3.58], [6.72, 10.35, 5.71], [7.55, 2.95, 6.98], [10.5, 6.19, 7.51], [9.08, 2.4, 9.23], [7.15, 0.47, 8.39], [5.2, 3.02, 1.8], [6.27, 5.91, 0.01], [5.25, 1.96, 6.33], [9.08, 10.02, 2.51], [5.1, 4.53, 7.71], [2.26, 2.82, 0.19], [6.67, 3.24, 9.72], [3.04, 5.32, 0.2], [6.03, 6.31, 3.09], [8.0, 5.53, 8.35], [6.3, 0.38, 2.96], [10.47, 2.94, 1.25], [1.66, 7.86, 10.16], [9.83, 2.67, 4.07], [2.19, 2.76, 2.92], [2.56, 3.53, 8.52], [8.8, 4.89, 2.38], [0.79, 1.27, 8.56], [0.58, 9.4, 4.53], [7.55, 10.56, 0.45], [7.72, 8.51, 8.77], [3.16, 3.52, 5.76], [1.27, 8.65, 2.07], [6.35, 8.54, 1.84], [8.9, 4.55, 5.53]], "Y": [[1.09, 3.64, 4.85], [9.54, 0.89, 0.45], [8.37, 4.57, 10.3], [4.63, 3.7, 10.23], [6.24, 6.81, 8.5], [8.36, 9.71, 6.82], [2.35, 6.6, 2.86], [0.46, 7.47, 5.76], [7.96, 6.0, 4.19], [10.1, 7.73, 9.3], [2.36, 10.58, 3.44], [1.19, 10.54, 6.75], [5.04, 10.58, 7.49]]}}, "density": {"method": "The volume that VASP's r²SCAN+rVV10 gave after the learned potential's quench.", "known_error": "It was 4% from the measured density (root mean square) in 45 oxide glasses and dense films.", "g_per_cm3": 3.95}, "thermal_conductivity": {"method": "Calculated by the harmonic theory of Allen and Feldman, in r²SCAN+rVV10 without spin, by our plane-wave PAW DFT code. That relaxed the cell's atoms again at its volume, to 0.003 eV/Å, and found its force constants by perturbation theory, at 500 eV and Γ. They were interpolated to 4×4×4 wavevectors, with the long-ranged forces of the Born charges. A mode's diffusivity sums its couplings to the others by the heat flux, and we gave that sum's delta function a Gaussian's standard deviation of 1.3 meV, which is four spacings of the lower half of the modes. The modes have Bose–Einstein statistics, and the structure is frozen at every temperature. Anharmonicity, the long free paths of sound waves, any electrons' heat and a film's interfaces are left out.", "known_error": "It usually reads low, and it failed its check on films. For about 55 bulk oxide glasses at room temperature, it gave a median 0.8 of the measured value, and 0.65 to 1.1 for eight in ten. About a quarter of those were measured as diffusivities, which we multiplied by our own heat capacities. For 19 oxide and nitride films the median was 0.8 too, but that range was 0.5 to 1.6, and it predicted the changes between one laboratory's films no better than assuming none. In–Zn and In–Ga–Zn oxides read 0.45 to 0.75, and no oxide of Hf or Zr could be checked. Other temperatures are nearly unchecked, and the cold values can be much lower still, as Si₃N₄'s was at 100 K.", "at_300_k_w_per_m_k": 1.08, "along_x_y_and_z_at_300_k_w_per_m_k": [1.14, 1.08, 1.02], "by_temperature_w_per_m_k": {"100 K": 0.47, "150 K": 0.696, "200 K": 0.865, "250 K": 0.988, "300 K": 1.08, "400 K": 1.19, "500 K": 1.26, "600 K": 1.3}}, "dielectric_response": {"method": "Perturbation theory in r²SCAN+rVV10 by our DFT code, on a shifted 2×2×2 mesh, with the ions' part from the harmonic modes at Γ. One soft mode can dominate that part in a cell.", "known_error": "These weren't themselves checked against measurements. In 356 oxide cells both constants were a median 2% above those of a method in VASP, whose static constant erred by about 25% against measured oxides. That one was 1.6 to 1.8 times too high for five of nine films with much La or Zr, and only 0.4 to 0.6 of the four highest measured constants, those of Nb₂O₅, SrTa₂O₆, LaLuO₃ and a bismuth borate.", "electronic_dielectric_constant": 3.22, "static_dielectric_constant": 13.9, "mean_born_charges_e": {"Al": 2.71, "O": -2.02, "Y": 3.71}}, "run_times": ["r²SCAN+rVV10 relaxation, perturbation theory with a field and Allen–Feldman sums in our DFT code (100 atoms): 432 s on 16 vCPUs (AMD EPYC)."]}